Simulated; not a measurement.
{"formula": "La2CeNiPt2Sn3", "space_group": "Amm2", "property": "Bader charges", "method": {"name": "r²SCAN, with Bader's analysis of the density", "program": "our DFT code", "known_error": "In our tests on over 100 crystals, our DFT code's and VASP's mean charges of an element differed by 0.01 e in the median, and by about 0.3 e at most, in perchlorates, where our DFT code's match a calculation with all the electrons."}, "notes": ["A Bader charge is not an oxidation state: in a salt it's usually smaller, and in an alloy it also counts how the atoms share the space.", "Our own script averages the atoms' charges, and gives any maximum of the density on a bond between two like atoms of a non-metal or metalloid to those atoms.", "Electrons between the atoms, as in an electride, count as an atom's unless the density has a maximum there.", "The values leave out spin–orbit coupling.", "The remaining notes are on the crystal's structure and ground state.", "r²SCAN leaves the 4f electron of trivalent Ce at the Fermi level, which can make an insulator a metal. A partly filled 4f shell has several states in r²SCAN, and a calculation can end in one that is up to 0.1 eV per atom above the lowest.", "r²SCAN can give a metal moments that are too large, or that the real one lacks, and can choose the wrong order."], "caution": "The crystal's structure or ground state is in some doubt; see the notes after the results.", "values": {"mean_charges_e": {"La": 1.49, "Ce": 1.48, "Ni": -0.61, "Pt": -1.55, "Sn": -0.26}, "mean_basin_volumes_Å3": {"La": 21.3, "Ce": 20.6, "Ni": 16.5, "Pt": 27.1, "Sn": 24.7}}, "structure": {"cell": {"a": 4.092, "b": 13.288, "c": 7.66}, "sites": [["La", "4d", 0, 0.2068, 0], ["Ce", "2a", 0, 0, 0.3804], ["Ni", "2a", 0, 0, 0.7904], ["Pt", "4e", 0.5, 0.1637, 0.2952], ["Sn", "2b", 0.5, 0, 0.0322], ["Sn", "4e", 0.5, 0.1184, 0.6729]], "relaxed_in": "r²SCAN", "starting_structure": "a calculated one from the Open Quantum Materials Database"}, "ground_state": {"method": "r²SCAN", "program": "our DFT code", "energy_above_hull_meV_per_atom": 1, "magnetic_order": "antiferromagnetic", "kind_of_order_is_decided_in_this_method": false}, "notes_on_the_results": {"notes": ["The remaining notes are on the crystal's structure and ground state.", "The magnetic order is undecided, since the lowest states are too close to rank with confidence.", "Spin–orbit coupling takes the ground state's density of states at the Fermi level from 0.42 to 0.12 per eV per atom."]}, "run_times": {"this_property": ["Our DFT code, r²SCAN single point with Bader charges (18 atoms, 240 k-points, spin-polarised): 5.6 min on 16 vCPUs (Intel Xeon)."]}}